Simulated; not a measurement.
{"formula": "V2W", "space_group": "P-3m1", "property": "magnetocrystalline anisotropy and orbital moments", "method": {"name": "r²SCAN with spin–orbit coupling, in the projected form, by second variation, summed by tetrahedra", "program": "dft", "known_error": "On 20 ferromagnetic metals in our tests, given their measured structures and orders, it had the measured easy direction for 16 and the anisotropy constant within a factor of two for 10, but another order can reverse its sign. r²SCAN has no unique form for spins that can tilt. On 60 random magnets with small cells, in the DFT code but with smearing, older PAW data and coarser k-meshes, the spin–orbit part in its multicollinear form, which we trust less, differed from the projected form's by a median of 21%, and had the other sign for 6. In the projected form, second variation came within 10% of self-consistent runs for 56 of the 58 of those that had both."}, "notes": ["With so heavy an element, second variation can be a third off a self-consistent result.", "The anisotropy is for 0 K, and includes the dipolar energy. We haven't tested the orbital moments against measurements."], "caution": "The crystal's structure or ground state is in some doubt; see the notes after the results.", "structure": {"cell": {"a": 4.269, "c": 2.689}, "sites": [["V", "2d", "1/3", "2/3", 0.3256], ["W", "1a", 0, 0, 0]], "relaxed_in": "r²SCAN", "starting_structure": "a calculated one from the Alexandria database"}, "values": {"anisotropy_constant_MJ_per_m3": -1.83, "anisotropy_energy_meV_per_magnetic_atom": -0.24, "easy_plane_at_right_angles_to": "c", "direction_is_clear_of_the_k_point_error": true, "spin_magnetisation_T": 0.15, "orbital_moments_μB": {"spins along c": {"V": -0.021}, "spins along a": {"V": -0.015}}}, "ground_state": {"method": "r²SCAN", "program": "dft", "energy_above_hull_meV_per_atom": null, "magnetic_order": "ferromagnetic", "kind_of_order_is_decided_in_this_method": false}, "notes_on_the_results": {"notes": ["Spin–orbit coupling is added to the collinear state by second variation. In r²SCAN the spin moments within atomic spheres are V 0.27, W −0.05 μB.", "The spins lie in the plane at right angles to c. Along c they cost 0.242 meV per magnetic atom more, so K = −1.83 MJ/m³, to within about 0.26 from the k-points and how they are summed.", "In meV per magnetic atom, the energy along a less that along c is made of −0.174 from spin–orbit coupling in second variation with smearing, −0.068 from removing the smearing and +0.000 from the dipolar fields between the atoms (without a sample's shape). Half the change in each element's spin–orbit energy is V −0.007, W −0.138. That splits what two elements cause together equally between them, and would add up to the first part if second order were exact.", "Orbital moments are means over a site's atoms, projected on orthogonalised (Löwdin) atomic orbitals, in second variation, and positive where parallel to the atom's spin.", "The anisotropy field 2|K|/M would be 29.7 T, but no field, magnetic hardness or energy product is given as a value where μ₀M is under 0.2 T.", "The dipolar part is summed over the spin density of the run without spin–orbit coupling. It leaves out each atom's field on itself, taking an atom to be all the points that lie nearest to it.", "In its projected form, r²SCAN sees the spin density only along the direction that is being tested, so a tilt of the spins away from that direction has no exchange field.", "The finest k-mesh has 28,350 points. The directions' energies are summed on it by tetrahedra, which have no smearing but converge more slowly with the k-mesh. The density, the spin and orbital moments and the elements' shares have a Gaussian smearing of 0.1 eV. The PAW data and the cutoff, of 429 eV, are the defaults of the DFT code.", "The remaining notes are on the crystal's structure and ground state.", "Learned potentials relaxed some other structures of this formula and put them higher, and DFT didn't calculate them, so one may still be lower.", "The magnetic order is undecided, since the lowest states are too close to rank with confidence. DFT often gives a metal weak moments that the real one lacks, so this one's may not be real.", "The energy above the hull isn't given."]}, "run_times": {"this_property": ["r²SCAN single point (3 atoms, 1,050 k-points, spin-polarised): 9 s on 4 vCPUs (Intel Xeon).", "NumPy and SciPy, dipolar sum over the spin density: 1 s on 4 vCPUs (Intel Xeon).", "r²SCAN single point with force-theorem magnetic anisotropy, continued from the converged state, 2 runs (3 atoms, 1,050 k-points, spin-polarised): 53 s (8,400-point k-mesh for the non-self-consistent bands) and 90 s (28,350-point k-mesh for the non-self-consistent bands) on 4 vCPUs (Intel Xeon).", "Together these used 10 vCPU-minutes."]}}